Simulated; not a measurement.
{"formula": "C5H4ClN2O2Rh", "space_group": "P2_1/c", "property": "relaxed structure and formation energy", "method": {"name": "r²SCAN+rVV10", "program": "dft", "known_error": "On molecular and organic crystals with hydrogen in our tests, none with a Hubbard U, it put 14 formation energies 0.1 eV per atom below their measured enthalpies, and made volumes 5% too small, on average. Its competing phases and elements may have used any of our builds. Put on one zero, their energies agreed within 0.13 meV per atom in nine of ten, but about one magnetic run in fifty ended in another state."}, "notes": ["The hull is built from a list of measured and predicted phases of these elements, in the same method. Most of those were relaxed by a learned potential and then loosely by DFT, which in a few left the potential's cell as it was.", "In our tests the cohesive energies of 22 transition metals missed by 0.4 eV per atom on average, and a compound carries its elements' errors in proportion.", "The formation energy leaves out zero-point energy, which matters with so much hydrogen, and in our tests those of compounds rich in N–H bonds lay 0.06 to 0.19 eV per atom below their measured enthalpies.", "The cohesive energy is relative to free atoms, and not to free molecules.", "An organic compound can lie far above the hull and still keep, since its bonds change only over high barriers.", "The groups are judged by their atoms' distances, and leave out bonds to metals.", "A label such as C1 counts that element's sites, in the structure's order.", "The formation energy is relative to fcc Rh, graphite, O₂ molecules, N₂ molecules, H₂ molecules and Cl₂ molecules.", "Our list of phases has no other structure of this formula, so none was compared."], "caution": "Some of these results are doubtful; see the notes after them.", "values": {"formation_energy_eV_per_atom": -0.327, "energy_above_hull_meV_per_atom": 238, "cohesive_energy_eV_per_atom": 5.01, "band_gap_eV": 1.62, "gap_is_direct": true, "least_direct_gap_eV": 1.62, "density_g_per_cm3": 2.29, "volume_Å3_per_atom": 12.71, "magnetic_order": "none", "covalent_groups_of_non_metals_per_formula_unit": {"CO": 2, "C3H4N2": 1}, "dimensions_of_bonding": 0, "is_polar": false, "nearest_neighbours_Å": {"N–H": 1.02, "C–H": 1.08, "C–O": 1.14, "C–N": 1.34, "Rh–C": 1.83, "Rh–Cl": 2.39}, "neighbours": {"Rh": "2 C at 1.83 Å (91° apart), 1 N at 2.10 Å and 1 Cl at 2.39 Å [RhC₂NCl square]", "C1 and C2": "1 O at 1.14 to 1.15 Å and 1 Rh at 1.83 Å (O–C–Rh 177 to 179°)", "C3 and C4": "1 H at 1.08 Å, 1 N at 1.34 Å and 1 C at 1.38 to 1.40 Å (N–C–C 107 to 110°)", "C5": "1 H at 1.08 Å and 2 C at 1.38 and 1.40 Å (C–C–C 105°)", "O1 and O2": "1 C at 1.14 to 1.15 Å", "N1": "1 C at 1.34 Å, 1 N at 1.34 Å (C–N–N 106°) and 1 Rh at 2.10 Å", "N2": "1 H at 1.02 Å, 1 C at 1.34 Å and 1 N at 1.34 Å (C–N–N 112°)", "H1": "1 N at 1.02 Å, facing 1 Cl at 2.38 Å (N–H···Cl 126°)", "H2, H3 and H4": "1 C at 1.08 Å", "Cl": "1 Rh at 2.39 Å"}, "shortest_distances_of_other_pairs_Å": {"Rh–Rh": 3.29}, "lowest_mixture_of_other_formulas": [{"formula": "Rh(NH3)3Cl3", "space_group": "P2_1/m", "share_of_atoms": 0.356, "formation_energy_eV_per_atom": -0.667, "structure_is_from": "the Materials Project"}, {"formula": "C3H3O3N3", "space_group": "C2/c", "share_of_atoms": 0.267, "formation_energy_eV_per_atom": -0.711, "structure_is_from": "the Materials Project"}, {"formula": "C", "share_of_atoms": 0.233}, {"formula": "CO2", "space_group": "Pa-3", "share_of_atoms": 0.1, "formation_energy_eV_per_atom": -1.384, "structure_is_from": "the Materials Project"}, {"formula": "Rh", "share_of_atoms": 0.044}], "energy_above_that_mixture_meV_per_atom": 238}, "measured": ["Measured at 180 K: a = 10.412 Å, b = 6.762 Å, c = 13.976 Å and β = 125.83° (Adcock et al., Inorganic Chemistry, 2012; COD 4329977). The relaxed volume is 4.4% smaller. In the measured cell, the relaxed fractional coordinates put every atom but H within 0.10 Å of its measured place, and every H within 0.24 Å. A measured place of H is often rough, above all where it was found with X-rays, which hardly see H and put it too near the atom that it is bonded to.", "Measured: volume 13.30 Å³/atom (180 K, diffraction)."], "structure": {"cell": {"a": 10.334, "b": 6.54, "c": 13.775, "beta": 124.98}, "sites": [["Rh", "4e", 0.0059, 0.109, 0.2394], ["C", "4e", 0.0889, 0.6024, 0.421], ["C", "4e", 0.2023, 0.1142, 0.2676], ["C", "4e", 0.3615, 0.6519, 0.3842], ["C", "4e", 0.3838, 0.594, 0.2368], ["C", "4e", 0.4716, 0.6404, 0.3564], ["O", "4e", 0.1497, 0.595, 0.5213], ["O", "4e", 0.3267, 0.1218, 0.2888], ["N", "4e", 0.2158, 0.6153, 0.2878], ["N", "4e", 0.2328, 0.58, 0.1996], ["H", "4e", 0.135, 0.5552, 0.1164], ["H", "4e", 0.3791, 0.6867, 0.4676], ["H", "4e", 0.4028, 0.166, 0.0854], ["H", "4e", 0.4167, 0.5697, 0.1764], ["Cl", "4e", 0.132, 0.1032, 0.4484]], "relaxed_in": "r²SCAN+rVV10", "before_relaxation": {"source": "a measured one from the Crystallography Open Database", "space_group": "P2_1/c", "cell": {"a": 10.412, "b": 6.762, "c": 13.976, "beta": 125.83}, "sites": [["Rh", "4e", 0.0083, 0.1132, 0.245], ["C", "4e", 0.086, 0.6073, 0.4157], ["C", "4e", 0.2059, 0.1181, 0.2745], ["C", "4e", 0.3592, 0.657, 0.3821], ["C", "4e", 0.3847, 0.5946, 0.2404], ["C", "4e", 0.4699, 0.6438, 0.3572], ["O", "4e", 0.1448, 0.601, 0.5139], ["O", "4e", 0.3283, 0.1248, 0.2955], ["N", "4e", 0.2137, 0.6182, 0.2858], ["N", "4e", 0.2327, 0.5805, 0.2005], ["H", "4e", 0.1483, 0.561, 0.1299], ["H", "4e", 0.3834, 0.6892, 0.4572], ["H", "4e", 0.419, 0.1645, 0.0899], ["H", "4e", 0.4258, 0.5741, 0.1958], ["Cl", "4e", 0.1328, 0.1064, 0.4508]]}}, "notes_on_the_results": {"notes": ["DFT reaches this structure both by itself and after a learned potential has taken the relaxation's first steps. No distortion of lower symmetry was looked for, except any that an order of spins or orbitals brings, so the crystal may be unstable against one.", "The strongest bonds, judged by their lengths, form separate RhC₅O₂N₂H₄Cl groups, and the shortest contact between those is O–H at 2.43 Å. Between atoms other than H it is O–N at 2.98 Å.", "The relaxed crystal is itself among the listed phases, and the Materials Project or the COD lists a sample in its space group.", "No moments survive from a start with parallel spins.", "The band gap is direct, at Γ. The valence bands are as high at the zone-boundary point k = (0.5, 0, 0), to within 0.01 eV. Here k is in the reciprocal axes of the conventional cell.", "In our tests on crystals of molecules, so narrow a gap in r²SCAN+rVV10 was typically 25 to 40% narrower than HSE06's."]}, "run_times": {"relaxation_and_ground_state": ["The learned potential PET-MAD, first guess at the structure, which DFT may not use (60 atoms): 29 s on 4 vCPUs (AMD EPYC).", "r²SCAN+rVV10 single point, 2 runs (60 atoms, spin-polarised): 21 s (12 k-points) and 36 s (18 k-points) on 16 vCPUs (Intel Xeon).", "r²SCAN+rVV10 relaxation, 4 runs (60 atoms): from 16 s (54 k-points, 2 steps) to 60 s (12 k-points, 12 steps) on 16 vCPUs, summing to 2.1 min.", "r²SCAN+rVV10 single point with band energies, 2 runs (60 atoms, 18 k-points): 20 s (bands at 20 k-points) and 50 s (bands at 59 k-points) on 16 vCPUs (Intel Xeon).", "Together these used 69 vCPU-minutes."]}}